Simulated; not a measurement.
{"material": "amorphous As₇Sb₇Te₈₆", "family": "infrared chalcogenide glasses", "design": {"base": "Te", "second": "Sb", "second_percent": 7, "third": "As", "third_percent": 7, "fourth": null, "fourth_percent": 0}, "nominal_atomic_percent": {"As": 7.0, "Sb": 7.0, "Te": 86.0}, "method": "One cell of this glass, which learned potentials quenched from the melt and DFT then relaxed. One cell's values scatter about the glass's. The melts were cooled under a load, which was chosen to bring six trial glasses near their measured densities. So fast a quench leaves more disorder than a real glass has, and the composition may really crystallise or unmix. VASP then calculated the cells in r²SCAN+rVV10 at one k-point, without spin. A cell counts as relaxed if no force is over 0.15 eV/Å. A learned potential proposes how the ions follow a strain or a field, and directions in which it slides are pinned. That can leave one cell's modulus a fifth too high. The moduli are Voigt's averages, an upper bound. Neighbours are counted within 0.4 Å of the sum of their covalent radii but not across four-membered rings, and their means are over the atoms. The mean bond length averages each kind of bond's median. The formation energy is from the elements' crystals and molecules, whose runs had their own cutoff and k-meshes, with no correction. The electrons' responses are plain r²SCAN's. The spectrum is of independent electrons on a finer mesh, with the empty bands raised by HSE06's shift. Tauc's line is fitted where α is 100,000 to 400,000 per cm. The index is at 1550 nm, from that spectrum alone. The index leaves out the defects' absorption, below the Tauc gap or under 0.25 eV in r²SCAN. A nearly gapless cell's index can be a fifth from the others'.", "check_against_measurements": {"summary": "Against measurements on chalcogenide films and glasses, this method's mean error, and its root-mean-square error in a change, were: density 3% low and 4% (32 cases, and 1 with no value); Young's modulus 14% low and 20% (32 cases); index 7% high and 11% (18 cases); dielectric constant κ 4% high and 24% (8 cases, and 2 with no value); Tauc gap 22% low and 29% (27 cases). Over amorphous materials of all sorts, they were 1% high and 2% for 50 bond lengths, and 1% high and 13% for 53 coordination numbers. Between like materials the Tauc gap did no better than predicting no change. There were too few cases to judge dielectric constant κ. No formation energy or thermal conductivity was compared.", "properties": {"density": {"bar": "met", "least_change_taken_as_resolved": "10%"}, "Young's modulus": {"bar": "missed, with an error in a change of 20%, against a bar of 13% and 44% for predicting no change", "least_change_taken_as_resolved": "22%"}, "refractive index": {"bar": "missed, with an error in a change of 11%, against a bar of 3.5% and 22% for predicting no change", "least_change_taken_as_resolved": "13%"}, "mean bond length": {"bar": "missed, with an error in a change of 2.7% among films, against a bar of 2% and 22% for predicting no change", "least_change_taken_as_resolved": "4%"}, "mean coordination number": {"bar": "missed, with an error in a change of 13% (15% among films), against a bar of 10% and 69% for predicting no change", "least_change_taken_as_resolved": "17%"}}, "failed": {"Tauc gap, between like materials": "an error in a change of 29%, against a bar of 9% and 24% for predicting no change"}}, "atoms_in_the_cell": {"As": 7, "Sb": 7, "Te": 86}, "density_g_per_cm3": 5.803, "youngs_modulus_gpa": 20.289, "mean_coordination": 2.52, "mean_bond_length_angstrom": 2.846, "formation_energy_ev_per_atom": 0.098, "bulk_modulus_gpa": 15.807, "shear_modulus_gpa": 7.888, "failures": [], "structure_from_the_learned_potential": {"cubic_cell_side_angstrom": 14.993, "positions_angstrom": {"As": [[9.034, 0.889, 8.43], [9.033, 11.682, 2.201], [4.025, 6.68, 0.509], [3.475, 9.578, 12.759], [2.399, 8.777, 6.176], [3.757, 5.495, 7.455], [1.126, 0.216, 5.399]], "Sb": [[6.824, 4.321, 14.095], [13.005, 0.364, 13.258], [13.703, 13.115, 1.783], [11.711, 11.391, 13.426], [0.657, 12.114, 13.41], [1.644, 5.628, 4.046], [9.542, 10.054, 10.606]], "Te": [[9.751, 2.262, 0.535], [8.428, 9.765, 3.84], [5.353, 10.673, 3.145], [6.448, 5.477, 1.793], [9.503, 5.859, 11.138], [2.139, 14.649, 7.757], [5.241, 14.924, 13.213], [1.012, 2.518, 6.997], [9.385, 2.148, 4.646], [1.928, 9.63, 1.494], [12.641, 2.77, 0.201], [9.483, 7.56, 0.905], [6.353, 1.59, 7.264], [4.113, 7.81, 4.38], [9.858, 3.4, 7.784], [3.904, 11.515, 5.504], [9.826, 5.976, 5.207], [14.221, 10.274, 5.659], [5.096, 3.169, 2.895], [6.785, 13.643, 6.429], [12.424, 7.239, 8.579], [8.278, 1.547, 11.421], [7.156, 4.15, 10.939], [13.33, 5.895, 1.779], [7.788, 13.127, 9.362], [10.865, 11.267, 8.364], [5.971, 7.45, 10.777], [6.394, 7.858, 6.059], [10.944, 4.469, 13.188], [11.29, 13.625, 0.184], [11.143, 9.352, 3.079], [9.206, 0.371, 2.495], [4.108, 0.535, 4.328], [2.755, 3.496, 1.193], [3.344, 3.474, 5.678], [0.333, 14.729, 14.879], [6.924, 5.039, 5.064], [10.972, 2.272, 11.408], [14.365, 3.899, 3.979], [6.657, 4.544, 7.795], [6.668, 12.986, 2.311], [5.911, 10.477, 7.235], [14.813, 7.879, 3.173], [10.073, 4.327, 2.835], [13.427, 12.788, 11.566], [7.613, 7.402, 13.157], [12.665, 3.279, 7.324], [4.248, 5.189, 13.349], [14.227, 11.498, 8.17], [0.782, 1.987, 2.503], [5.047, 13.273, 10.299], [6.109, 1.633, 0.201], [9.251, 13.407, 11.904], [5.573, 10.677, 11.374], [1.664, 7.725, 14.514], [13.545, 4.771, 9.91], [9.423, 14.45, 6.086], [1.856, 7.133, 10.241], [11.291, 14.618, 9.438], [12.953, 0.584, 3.277], [11.954, 7.317, 14.677], [0.279, 3.768, 13.835], [10.471, 8.899, 6.946], [4.824, 1.543, 9.653], [13.495, 14.486, 5.747], [3.383, 11.461, 14.643], [2.97, 4.524, 9.723], [8.715, 10.398, 14.868], [1.345, 12.58, 3.647], [11.682, 8.353, 11.255], [5.755, 8.664, 0.01], [8.134, 8.182, 8.859], [14.683, 2.039, 11.325], [1.341, 10.218, 11.294], [3.105, 14.166, 2.17], [2.879, 1.213, 12.242], [12.629, 5.895, 5.929], [1.132, 6.417, 6.73], [13.812, 10.393, 0.099], [2.08, 11.89, 8.072], [14.566, 5.997, 12.361], [7.636, 13.04, 14.159], [12.161, 11.65, 4.365], [3.683, 8.651, 8.587], [13.847, 0.648, 8.917], [2.133, 13.678, 11.295]]}}, "structure_relaxed_by_dft": {"cubic_cell_side_angstrom": 15.232, "positions_angstrom": {"As": [[9.579, 0.727, 8.422], [9.041, 12.205, 2.262], [4.016, 6.645, 0.829], [3.456, 9.477, 13.211], [2.326, 9.026, 6.297], [3.74, 5.658, 7.523], [1.424, 0.271, 5.748]], "Sb": [[7.21, 4.909, 14.457], [13.41, 0.213, 13.179], [13.837, 13.177, 1.86], [11.675, 11.626, 13.589], [0.722, 12.238, 13.766], [1.501, 5.924, 4.146], [9.491, 10.248, 10.492]], "Te": [[10.122, 2.502, 0.671], [8.369, 10.123, 3.676], [5.325, 11.324, 3.209], [7.277, 6.624, 1.788], [9.683, 6.099, 11.483], [2.25, 14.662, 8.148], [4.687, 14.929, 14.635], [1.291, 2.562, 7.14], [9.547, 2.218, 4.67], [1.607, 9.593, 1.754], [13.11, 2.962, 0.019], [9.986, 7.277, 0.6], [6.369, 1.539, 7.371], [4.016, 8.213, 4.326], [9.922, 3.35, 7.826], [4.077, 11.839, 5.697], [9.733, 5.954, 5.564], [14.021, 10.255, 5.778], [5.406, 2.882, 2.231], [6.808, 14.077, 6.66], [12.334, 7.258, 8.713], [8.817, 1.603, 11.862], [7.46, 4.156, 11.502], [13.646, 5.894, 1.619], [8.014, 13.385, 9.298], [10.898, 11.492, 8.343], [6.141, 7.884, 11.005], [6.317, 7.97, 5.84], [11.396, 4.63, 13.544], [11.504, 13.908, 0.028], [11.037, 9.552, 2.855], [9.635, 0.48, 2.488], [3.818, 0.325, 4.656], [2.874, 3.349, 1.116], [3.261, 3.804, 5.556], [0.219, 14.954, 15.113], [6.78, 4.976, 5.286], [11.344, 2.86, 11.349], [14.536, 4.06, 3.929], [6.269, 4.745, 7.994], [6.766, 13.581, 2.448], [6.078, 10.608, 7.211], [14.588, 8.022, 3.226], [9.97, 4.498, 2.919], [13.776, 12.846, 11.844], [8.103, 7.6, 13.32], [12.642, 3.477, 7.382], [4.536, 5.345, 13.817], [14.331, 11.556, 8.236], [0.896, 2.055, 2.684], [5.583, 13.885, 10.512], [6.518, 1.65, 15.215], [9.719, 13.796, 11.911], [5.658, 10.453, 11.932], [1.744, 7.535, 15.108], [13.733, 4.804, 9.992], [9.782, 14.63, 6.048], [1.966, 7.312, 10.329], [11.773, 15.009, 9.497], [13.281, 0.425, 3.275], [12.628, 7.693, 14.585], [0.42, 3.613, 13.823], [10.581, 9.041, 6.924], [5.141, 1.368, 9.971], [12.82, 14.846, 5.812], [3.463, 11.293, 15.13], [2.861, 4.685, 9.771], [8.796, 10.968, 15.108], [1.027, 12.443, 3.731], [11.676, 8.597, 11.293], [5.761, 8.657, 0.545], [8.313, 8.4, 8.68], [0.07, 1.692, 11.277], [1.383, 10.216, 11.74], [2.697, 14.248, 2.437], [2.92, 0.842, 12.724], [12.602, 6.018, 5.957], [0.937, 6.757, 6.784], [13.584, 10.261, 0.07], [1.879, 11.9, 8.232], [15.081, 5.886, 12.382], [7.68, 13.083, 13.747], [12.185, 11.766, 4.238], [3.758, 8.754, 8.573], [14.759, 0.211, 8.873], [2.431, 13.471, 11.806]]}}, "run_times": ["melt and quench on a learned NEP in LAMMPS, and an anneal on PET-MAD-S 1.6, 6 runs (100 atoms): 735 to 903 s each on 4 vCPUs (AMD EPYC, Intel Xeon).", "r²SCAN+rVV10 relaxation in VASP, 6 runs (100 atoms): 837 to 3,024 s each on 16 vCPUs (AMD EPYC, Intel Xeon).", "a step, with no result, 4 runs: 70 to 176 s each on 16 vCPUs (AMD EPYC, Intel Xeon).", "r²SCAN+rVV10 elastic constants in VASP, 6 runs (100 atoms): 960 to 1,884 s each on 16 vCPUs (AMD EPYC, Intel Xeon).", "HSE06 levels in VASP, 4 runs (100 atoms): 183 to 347 s each on 16 vCPUs (AMD EPYC, Intel Xeon).", "r²SCAN optical spectrum in VASP, 4 runs (100 atoms): 459 to 863 s each on 16 vCPUs (AMD EPYC, Intel Xeon)."]}